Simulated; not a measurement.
{"formula": "Rb2PuO2Cl4", "space_group": "C2/m", "property": "surface energy and band edges", "of": {"face": "(1 0 0)", "termination": "Rb, with O at 0.47 Å beneath it as cut"}, "method": {"name": "r²SCAN+rVV10 on a slab, with HSE06 for the band edges that are marked so", "program": "dft", "known_error": "Magnets with a gap are untested, and on ten faces of other crystals ionisation energies were on average 0.8 eV too low in r²SCAN and 0.4 eV off in HSE06, and up to 1.7 and 1.1 too low."}, "notes": ["The slab was started in the crystal's magnetic order, and no other was tried at the face.", "Its f electrons can settle in other orbitals than the crystal's, which isn't checked directly. In our tests that moved a metal's surface energy by about 0.1 J/m², and made an oxide's far too high.", "The moments are sizes, for each element's outermost atoms, however deep those lie. Each is within a sphere whose radius is about 0.4 of its atom's shortest bond, so a change in that bond at the face changes the value by that alone.", "The cut breaks 9.6 Rb–Cl (3.34 Å) and 4.8 Rb–O (3.28 Å) bonds per nm², for the two new faces together.", "The slab's atoms weren't shaken in DFT, so any distortion that orders the orbitals at the face may have been missed. In our tests with a U on six faces whose ions have a choice of orbitals, shaking lowered two surface energies, by 12 and 23%.", "The slab is bare and stoichiometric. A learned potential (PET-OMat) chose its cut and starting positions, from which r²SCAN+rVV10 relaxed it, with its middle held. A reconstruction may have been missed.", "The remaining notes are on the crystal's structure and ground state.", "A partly filled 5f shell has several states in r²SCAN, and a calculation can end in one that is up to 0.1 eV per atom above the lowest, with another gap and another ranking of the magnetic orders.", "r²SCAN puts the filled 5f levels of plutonium too high and the empty ones too low, so the real gap may be much wider than r²SCAN's, as it was by 1.5 to 2 eV in our tests of three dioxides.", "r²SCAN+rVV10 can choose the wrong magnetic order, or give one to a crystal that really has none."], "caution": "The crystal's structure or ground state is in some doubt; see the notes after the results.", "values": {"surface_energy_J_per_m2": 0.2, "ionisation_energy_eV": 6.35, "electron_affinity_eV": 5.07, "ionisation_energy_hse06_eV": 7.19, "electron_affinity_hse06_eV": 4.43, "gap_at_face_eV": 1.28, "tensile_surface_stress_averaged_over_directions_N_per_m": 0.0, "outer_atoms_move_out_from_slab_middle_A": {"Rb": -0.19}, "moment_within_spheres_of_topmost_atoms_μB": {"Pu": 1.62}, "their_moment_within_spheres_in_the_crystal_μB": {"Pu": 1.63}}, "structure": {"cell": {"a": 11.221, "b": 7.511, "c": 5.533, "beta": 98.17}, "sites": [["Rb", "4i", 0.3407, 0, 0.695], ["Pu", "2a", 0, 0, 0], ["O", "4i", 0.1174, 0, 0.2428], ["Cl", "8j", 0.1079, 0.2582, 0.7826]], "relaxed_in": "r²SCAN+rVV10", "starting_structure": "a measured one from the Crystallography Open Database", "slab": {"atoms": 54, "thickness_A": 16.7, "surface_cell": {"a": 7.51, "b": 11.07, "gamma": 90.0}}}, "ground_state": {"method": "r²SCAN+rVV10", "program": "dft", "energy_above_hull_meV_per_atom": 0, "magnetic_order": "antiferromagnetic"}, "notes_on_the_results": {"notes": ["Spin–orbit coupling is left out, which can narrow the gap, and move a band edge by up to about 1 eV if that has Pu character.", "The remaining notes are on the crystal's structure and ground state.", "The ground state's moments on plutonium are the spins alone, without the orbital moments that spin–orbit coupling brings. The real moments on plutonium, and their order, may be quite different, or they may vanish."]}, "run_times": {"this_property": ["The learned potential PET-OMat, first guess at the structure, which DFT may not use (18 atoms): 13 s on 4 vCPUs (AMD EPYC).", "The learned potential PET-OMat, screening and relaxations of candidate slabs, 3 runs (at most 96 atoms): from 1.8 min (1 face) to 6.2 min (12 faces) on 16 vCPUs (AMD EPYC), summing to 10 min.", "r²SCAN+rVV10 relaxation in a fixed cell, 6 runs (spin-polarised, cell with vacuum): from 4.3 min (36 atoms, 6 k-points, 3 steps) to 13 min (36 atoms, 4 k-points, 6 steps) on 16 vCPUs (AMD EPYC), summing to 43 min.", "r²SCAN+rVV10 single point, 12 runs (spin-polarised): from 66 s (18 atoms, 30 k-points) to 8.7 min (54 atoms, 9 k-points, cell with vacuum) on 16 vCPUs (AMD EPYC), summing to 36 min.", "r²SCAN+rVV10 single point with band energies, 4 runs (spin-polarised): from 41 s (18 atoms, 18 k-points, bands at 1 k-point) to 10 min (54 atoms, 9 k-points, bands at 17 k-points, cell with vacuum) on 16 vCPUs (AMD EPYC), summing to 25 min.", "HSE06 single point with band energies, 2 runs (18 atoms, 18 k-points, bands at 2 k-points, spin-polarised): 5.1 to 6.3 min each on 16 vCPUs (AMD EPYC).", "PBEsol+U single point, 2 runs (18 atoms, 9 k-points, spin-polarised): 6 to 22 s each on 4 vCPUs (AMD EPYC).", "PBEsol+U single point (18 atoms, 9 k-points, spin-polarised): 23 s on 16 vCPUs (AMD EPYC).", "PBEsol+U search for the lowest filling of the orbitals (18 atoms, 9 k-points, spin-polarised, light settings): 42 s on 4 vCPUs (AMD EPYC).", "HSE06 single point, 3 runs (36 atoms, 4 k-points, spin-polarised, cell with vacuum): 39 min to 5.1 h each on 16 vCPUs (AMD EPYC), summing to 6.6 h.", "HSE06 single point, with its SCF unconverged (36 atoms, 4 k-points, spin-polarised, cell with vacuum): 6.5 min on 16 vCPUs (AMD EPYC).", "Together these used 141 vCPU-hours.", "These runs were for 3 cuts of its faces together."]}}